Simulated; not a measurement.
{"formula": "NaHf2(AsO4)3", "space_group": "R-3c", "property": "point defect", "of": {"defect": "Mo on As's site"}, "method": {"name": "HSE06 supercell at one k-point, with the atoms held where r²SCAN left them after a search in PBEsol, and corrected for its size", "program": "VASP 6.6.1, with our DFT code for the band gap and the permittivities, and pydefect 0.10.1 for the correction"}, "notes": ["Charges from +1 to −1 were calculated, in a supercell of 108 atoms whose images lie 9.3 Å apart. There, at one mean-value k-point, away from Γ, VASP relaxed eleven defect structures with PBEsol, and then, with r²SCAN, the best at each charge that the defect held. A relaxation stops, often at its first step in the second functional, once it is predicted to gain under 4 meV more in the first or 8 meV in the second, and that gain is counted. One that runs out of steps may have up to 50 meV left. The size correction (after Kumagai and Oba) uses a static permittivity of 8.4 to 9.5 by axis.", "Where Mo has a partly filled d or f shell, its levels are less sure, since its structures and spins come from semilocal functionals, and a hybrid too can misplace such a shell.", "Each charge's spin was chosen at a k-point that splits degenerate levels, and in PBEsol unless another came close there, so a higher one may be the true one. Only the nearest neighbours are listed, so longer bonds may be left out.", "The remaining notes are on the crystal's structure and ground state.", "The gap in r²SCAN is typically 20 to 30% too narrow, by our tests."], "caution": "Some of these results are doubtful; see the notes after them.", "values": {"host_band_gap_eV": 6.2, "stable_charges": [1, 0, -1], "transition_levels": [{"charges": "+1/0", "above_valence_band_eV": 4.01, "below_conduction_band_eV": 2.18}, {"charges": "0/-1", "above_valence_band_eV": 4.93, "below_conduction_band_eV": 1.26}]}, "structure": {"cell": {"a": 9.168, "c": 22.932}, "sites": [["Na", "6b", 0, 0, 0], ["Hf", "12c", 0, 0, 0.1426], ["As", "18e", 0.2909, 0, 0.25], ["O", "36f", 0.0111, 0.1923, 0.1902], ["O", "36f", 0.0227, 0.1838, 0.9166]], "relaxed_in": "r²SCAN", "starting_structure": "a calculated one from the Materials Cloud three-dimensional crystals database, as copied in the data set Massive Atomic Diversity"}, "ground_state": {"method": "r²SCAN", "program": "our DFT code", "energy_above_hull_meV_per_atom": 0, "magnetic_order": "none"}, "notes_on_the_results": {"notes": ["VASP then ran HSE06 on three of the defect's structures and on the perfect cell, with the atoms held. Those are the states that were stable in r²SCAN or might become so, with any other spin that lay lowest in PBEsol but that neither of the two could hold, and the hybrid hasn't tested any other charge. The valence-band top is the perfect cell's highest level, moved by r²SCAN's step from its k-point to the true top, and the gap of 6.2 eV is HSE06's by our DFT code. These values leave out spin–orbit coupling, which hardly changes the ground state's gap.", "As the Fermi level rises through the gap, the defect's charge goes from +1 to 0, then −1. (+1/0) lies 4.01 eV above the valence-band top and 2.18 eV below the conduction-band bottom. (0/−1) lies 4.93 eV above the valence-band top and 1.26 eV below the conduction-band bottom.", "Counting from the valence-band top, the study from r²SCAN's energies, in the same gap, has (+1/0) at 4.11 eV; (0/−1) at 5.02 eV.", "At a charge of +1, it has 4 O at 1.76 Å, where As had 4 O at 1.68 Å. At a charge of 0, with one unpaired electron and 84% of the atoms' spin on one Mo, it has 4 O at 1.82 Å, where As had 4 O at 1.68 Å. At a charge of −1, with two unpaired electrons and 85% of the atoms' spin on one Mo, it has 4 O at 1.88 Å, where As had 4 O at 1.68 Å.", "At a charge of +1, HSE06 leaves a force of 1.0 eV/Å, net of any in the perfect cell, on an atom, so that state might gain up to some tenths of an eV by relaxing.", "In the study in r²SCAN, the last electron at a charge of −1 is bound hardly more deeply, if at all, than one that traps itself in the perfect crystal, which gains 1.29 eV with its self-interaction avoided. So it may belong or pass to the host, and that charge may not be stable. HSE06 often makes so wide a gap too narrow, by a few tenths of an eV or, in the widest, by over 2 eV, so levels may lie further from one edge or both than is given, and one just inside the true gap may be missed."], "on_the_method": {"known_error": "Twenty donors' levels were 0.13 eV from measured ones on average, but the eight deeper than 0.1 eV were 0.3 off and the worst 1.2."}}, "run_times": {"this_property": ["Our DFT code, HSE06 single point (36 atoms, 2×2×2 k-mesh): 71 s on 16 vCPUs (AMD EPYC).", "Our DFT code, r²SCAN single point with band energies (36 atoms, 50 k-points, bands at 4 k-points): 10 s on 16 vCPUs (AMD EPYC).", "Our DFT code, r²SCAN DFPT Γ-point phonons, permittivity and Born charges with their ground state (36 atoms, 16 k-points, further k-points of its own for the field's response): 96 s on 16 vCPUs (AMD EPYC).", "pydefect, finite-size charge corrections, 12 runs: 2 to 3 s each on 4 vCPUs, summing to 30 s.", "Its runs, timed or not, include those on the perfect crystal, and the semilocal search for the defect's structures."]}}